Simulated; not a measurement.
{"formula": "MnPd6Cu3", "space_group": "P2_1/m", "property": "magnetic ground state among collinear orders", "method": {"name": "r²SCAN", "program": "dft", "known_error": "On metals of V to Ni other than oxides and halides in our tests, it told rightly whether a magnet has a net moment or is an antiferromagnet in 82 of 96, made strong magnets' net moments 14% too large on average, and gave moments to 13 of 22 that have no magnetic order. Its competing phases and elements may have used any of our builds. Put on one zero, their energies agreed within 0.13 meV per atom in nine of ten, but about one magnetic run in fifty ended in another state."}, "notes": ["The moments are spins alone, and a site's is that within a sphere whose radius is about 0.4 of its atom's shortest bond.", "A label such as Pd2 counts that element's sites, in the structure's order.", "Plain r²SCAN's moments in the antiferromagnetic metals that we tested were about right where the measured ones are large, but 1 to 2 μB too high where those are about 2 μB or less. Plain r²SCAN also gives moments, small or large, to many metals that have no magnetic order."], "caution": "Some of these results are doubtful; see the notes after them.", "values": {"magnetic_order": "antiferromagnetic", "kind_of_order_is_decided_in_this_method": true, "net_moment_μB_per_formula_unit": 0.0, "site_moments_μB": {"Mn": [4.13, -4.13], "Pd2": [0.04, -0.04], "Pd5": [0.04, -0.04], "Pd6": [0.06, -0.06]}, "list_of_orders": [{"order": "the ground state's order (spins opposed in all of the Mn–Mn pairs at 2.93 Å, none at 7.09 Å and none at 7.55 Å)", "energy_meV_per_magnetic_atom": -49}, {"order": "spins opposed in all of the Mn–Mn pairs at 2.93 Å, none at 7.09 Å and all at 7.55 Å", "energy_meV_per_magnetic_atom": -39}, {"order": "spins opposed in all of the Mn–Mn pairs at 2.93 Å, all at 7.09 Å and none at 7.55 Å", "energy_meV_per_magnetic_atom": -39}, {"order": "spins opposed in all of the Mn–Mn pairs at 2.93 Å, all at 7.09 Å and all at 7.55 Å", "energy_meV_per_magnetic_atom": -30}, {"order": "parallel spins", "energy_meV_per_magnetic_atom": 0}]}, "structure": {"cell": {"a": 8.173, "b": 3.949, "c": 8.654, "beta": 94.24}, "sites": [["Mn", "2e", 0.0564, 0.25, 0.3956], ["Pd", "2e", 0.1583, 0.25, 0.7061], ["Pd", "2e", 0.367, 0.25, 0.3082], ["Pd", "2e", 0.5399, 0.25, 0.8984], ["Pd", "2e", 0.7413, 0.25, 0.4882], ["Pd", "2e", 0.8447, 0.25, 0.7941], ["Pd", "2e", 0.9442, 0.25, 0.0971], ["Cu", "2e", 0.2519, 0.25, 0.0105], ["Cu", "2e", 0.4493, 0.25, 0.6024], ["Cu", "2e", 0.6517, 0.25, 0.1905]], "relaxed_in": "r²SCAN", "starting_structure": "a calculated one from the Alexandria database"}, "ground_state": {"method": "r²SCAN", "program": "dft", "energy_above_hull_meV_per_atom": 25}, "notes_on_the_results": {"notes": ["By their coarse meshes of k-points, the list's energies can be several meV off.", "The crystal's relaxation moved far from the starting structure.", "Spins are opposed in all of the Mn–Mn pairs at 2.87 Å and in none at 3.95 Å. The spins form (1 0 −1) layers 2.0 to 4.2 Å apart, two up and two down.", "This is the lowest state found from 14 collinear starts. The list's distances and energies, per Mn, are from rougher runs with fewer k-points, on the structure relaxed from parallel spins. With the two compared states relaxed and with the full k-points, this state lies 46 meV per Mn below parallel spins. The list leaves out further states, from −9.7 up."]}}